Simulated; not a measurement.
{"formula": "W3MoSe8", "space_group": "P-6m2", "property": "electronic permittivity and Born charges", "method": {"name": "HSE06 perturbation theory, with the ions held, on the structure from r²SCAN+rVV10", "program": "dft", "known_error": "In our tests of HSE06 on 19 crystals without moments, the electronic permittivity was typically 2% from the measured one, and at worst 35% too low."}, "notes": ["Those differ slightly, which adds to the error of any difference between the runs, and can by itself fail a check.", "The indices and the reflectance, at normal incidence, hold well below the gap and above the vibrations, and the polarisability is by Clausius and Mossotti's relation. A single permittivity is a mean over directions, and the single index and the reflectance follow from the mean electronic permittivity. The principal indices are listed lowest first, and the birefringence is their spread.", "Tensors have x along a and y in the plane of a and b, and a Born tensor is that of the atom at its site's listed position, with a row for each direction of the field. An element's sites are numbered in the structure's order.", "The structure's stability wasn't tested in HSE06.", "The values leave out spin–orbit coupling."], "caution": "Some of these results are doubtful; see the notes after them.", "structure": {"cell": {"a": 3.301, "c": 26.271}, "sites": [["W", "1a", 0, 0, 0], ["W", "2h", "1/3", "2/3", 0.2502], ["Mo", "1b", 0, 0, 0.5], ["Se", "2g", 0, 0, 0.1869], ["Se", "2g", 0, 0, 0.3136], ["Se", "2h", "1/3", "2/3", 0.0634], ["Se", "2h", "1/3", "2/3", 0.4369]], "relaxed_in": "r²SCAN+rVV10", "starting_structure": "an ordered model of a disordered alloy, made by putting other elements into a structure from the Materials Project or the Crystallography Open Database and relaxing it with the learned potential PET-OMat"}, "values": {"electronic_permittivity": 11.6, "refractive_index": 3.41, "principal_refractive_indices": [2.485, 3.79, 3.79], "birefringence": 1.305, "reflectance_below_the_gap": 0.299, "electronic_polarisability_Å3_per_formula_unit": 46.2, "electronic_permittivity_tensor": [[14.4, 0, 0], [0, 14.4, 0], [0, 0, 6.17]], "born_charges_e": [{"site": "W1", "mean": -1.01, "tensor": [[-1.22, 0, 0], [0, -1.22, 0], [0, 0, -0.61]]}, {"site": "W2", "mean": -1.02, "tensor": [[-1.22, 0, 0], [0, -1.22, 0], [0, 0, -0.62]]}, {"site": "Mo", "mean": -1.44, "tensor": [[-1.79, 0, 0], [0, -1.79, 0], [0, 0, -0.73]]}, {"site": "Se1", "mean": 0.51, "tensor": [[0.61, 0, 0], [0, 0.61, 0], [0, 0, 0.31]]}, {"site": "Se2", "mean": 0.51, "tensor": [[0.61, 0, 0], [0, 0.61, 0], [0, 0, 0.29]]}, {"site": "Se3", "mean": 0.51, "tensor": [[0.61, 0, 0], [0, 0.61, 0], [0, 0, 0.3]]}, {"site": "Se4", "mean": 0.72, "tensor": [[0.9, 0, 0], [0, 0.9, 0], [0, 0, 0.38]]}]}, "ground_state": {"method": "r²SCAN+rVV10", "program": "dft", "energy_above_hull_meV_per_atom": 1, "magnetic_order": "none"}, "notes_on_the_results": {"notes": ["The field's k-mesh was a little too coarse. So HSE06's response is corrected by two thirds of the change that r²SCAN shows from that mesh to a converged one, since HSE06's electronic permittivity changed by about that share in our tests. Uncorrected, the mean electronic permittivity is 11.53.", "Where the gap without exact exchange is narrow or closed, as it is here, HSE06's electronic permittivity can be far off.", "The remaining notes are on the crystal's structure and ground state.", "At its size, the gap in r²SCAN+rVV10 is typically 20 to 40% too narrow, by our tests, and can be under half the real one."]}, "run_times": {"this_property": ["HSE06 single point (12 atoms, 49 k-points): 23 s on 16 vCPUs (AMD EPYC).", "HSE06 DFPT permittivity and Born charges with their ground state (12 atoms, 49 k-points): 5.7 min on 32 vCPUs (Intel Xeon).", "r²SCAN DFPT permittivity and Born charges with their ground state (12 atoms, 49 k-points): 62 s on 16 vCPUs (AMD EPYC).", "r²SCAN DFPT permittivity and Born charges with their ground state (12 atoms, 200 k-points, 200-point k-mesh for the density and further k-points of its own for the field's response): 48 s on 16 vCPUs (AMD EPYC).", "Together these used 3.6 vCPU-hours."]}}